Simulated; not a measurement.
{"formula": "BiMgO3", "space_group": "P2_1/c", "property": "Seebeck coefficient against doping and temperature", "of": {"carriers": "holes"}, "method": {"name": "Boltzmann equation at a constant relaxation time, on r²SCAN's bands with spin–orbit coupling", "program": "The DFT code and BoltzTraP2 26.3.1", "known_error": "In our only tests with gaps over 1 eV in r²SCAN, on three oxides and TiCoSb, whose gaps reach 2.2 eV, it fell short of all 14 measured coefficients, typically by a third. Our checks add no k-points between the lines that a note describes, so a value can occasionally be off by several times what they show, above all where many bands cross near an edge, as in a supercell."}, "notes": ["Each mass is that of one parabolic band with as many holes and the same conductivity or Seebeck coefficient.", "The values without an axis are for grains of all orientations side by side. In so low a symmetry the axes are the conductivity's principal ones, which are found anew at each doping and temperature.", "While one sign of carrier conducts, the coefficient depends on how the relaxation time changes with energy, and not on its length. The second set of values has scattering in proportion to the density of states, which in doped crystals missed measurements by more, nearly always falling short, and sometimes had the wrong sign.", "Doping only moves the Fermi level in the static crystal's bands, which is crude at 10²¹ per cm³. Phonon drag and polarons are left out, and whether the crystal can be so doped or so heated isn't calculated.", "The remaining notes are on the crystal's structure and ground state.", "The gap in r²SCAN is typically 20 to 30% too narrow, by our tests.", "With spin–orbit coupling a gap in r²SCAN is usually too narrow, so it needn't be nearer the real one than the gap without."], "caution": "Some of these results are doubtful; see the notes after them.", "values": {"net_doping_per_cm3": [1e+18, 1e+19, 1e+20, 1e+21], "seebeck_coefficient_microvolt_per_K": {"300 K": [675, 477, 280, 99], "600 K": [747, 548, 351, 159], "900 K": [778, 584, 385, 188]}, "seebeck_coefficient_with_scattering_by_density_of_states_microvolt_per_K": {"300 K": [644, 446, 250, 64], "600 K": [709, 510, 312, 118], "900 K": [739, 554, 356, 162]}, "seebeck_coefficient_by_axis_microvolt_per_K": {"best conducting": {"300 K": [675, 477, 279, 95], "600 K": [743, 544, 346, 154], "900 K": [774, 579, 381, 184]}, "second": {"300 K": [676, 477, 280, 97], "600 K": [743, 544, 346, 153], "900 K": [770, 576, 378, 180]}, "third": {"300 K": [674, 476, 283, 151], "600 K": [799, 601, 404, 218], "900 K": [833, 638, 440, 242]}}, "conductivity_over_relaxation_time_1e18_per_ohm_m_s": {"300 K": [0.013, 0.13, 1.3, 11], "600 K": [0.01, 0.1, 1.0, 9.2], "900 K": [0.0083, 0.082, 0.82, 7.4]}, "conductivity_over_relaxation_time_by_axis_1e18_per_ohm_m_s": {"best conducting": {"300 K": [0.019, 0.19, 1.9, 16], "600 K": [0.015, 0.15, 1.4, 13], "900 K": [0.011, 0.11, 1.1, 10]}, "second": {"300 K": [0.019, 0.19, 1.8, 16], "600 K": [0.015, 0.15, 1.4, 13], "900 K": [0.011, 0.11, 1.1, 9.9]}, "third": {"300 K": [0.0022, 0.022, 0.21, 1.9], "600 K": [0.0022, 0.022, 0.22, 2.3], "900 K": [0.0023, 0.023, 0.23, 2.3]}}, "undoped_seebeck_coefficient_microvolt_per_K": {"900 K": -379}, "undoped_seebeck_coefficient_with_scattering_by_density_of_states_microvolt_per_K": {"900 K": -705}, "undoped_seebeck_coefficient_by_axis_microvolt_per_K": {"best conducting": {"900 K": -440}, "second": {"900 K": -337}, "third": {"900 K": -227}}, "undoped_conductivity_over_relaxation_time_1e18_per_ohm_m_s": {"900 K": 0.00078}, "undoped_conductivity_over_relaxation_time_by_axis_1e18_per_ohm_m_s": {"best conducting": {"900 K": 0.0011}, "second": {"900 K": 0.00099}, "third": {"900 K": 0.00019}}, "undoped_carriers_of_each_sign_per_cm3": {"900 K": 3e+16}, "fermi_level_below_the_valence_band_top_eV": {"300 K": [-0.14, -0.08, -0.02, 0.07], "600 K": [-0.34, -0.22, -0.1, 0.04], "900 K": [-0.56, -0.38, -0.2, -0.01]}, "conductivity_mass_in_electron_masses": {"300 K": [2.1, 2.1, 2.2, 2.5], "600 K": [2.7, 2.7, 2.7, 3.0], "900 K": [3.4, 3.4, 3.5, 3.8]}, "seebeck_mass_in_electron_masses": {"300 K": [4.1, 4.1, 4.0, 3.6], "600 K": [3.6, 3.6, 3.5, 3.3], "900 K": [3.1, 3.1, 3.1, 2.9]}, "highest_power_factor_over_relaxation_time_1e10_W_per_m_K2_s": {"300 K": 14, "600 K": 24, "900 K": 26}, "doping_at_that_power_factor_per_cm3": {"300 K": 4e+20, "600 K": 8e+20, "900 K": 1e+21}, "seebeck_coefficient_at_that_power_factor_microvolt_per_K": {"300 K": 169, "600 K": 180, "900 K": 188}, "gap_of_these_bands_eV": 1.55}, "structure": {"cell": {"a": 5.603, "b": 5.657, "c": 9.811, "beta": 124.61}, "sites": [["Bi", "2a", 0, 0, 0], ["Bi", "2d", 0.5, 0, 0.5], ["Mg", "4e", 0.242, 0.0213, 0.7196], ["O", "4e", 0.1278, 0.1422, 0.4613], ["O", "4e", 0.2436, 0.6895, 0.3902], ["O", "4e", 0.4135, 0.1346, 0.2716]], "relaxed_in": "r²SCAN", "starting_structure": "a guess, made by putting other elements into another crystal's structure, and relaxing or resizing it with learned potentials"}, "ground_state": {"method": "r²SCAN", "program": "dft", "energy_above_hull_meV_per_atom": 117, "magnetic_order": "none"}, "notes_on_the_results": {"notes": ["The bands have a gap of 1.55 eV, against a gap of 1.69 eV without spin–orbit coupling.", "Within 0.3 eV of their top, the valence bands have maxima at the zone-boundary point k = (0.5, 0.5, −0.5) (one valley, shared by 2 bands) and at Γ (one valley, 0.12 eV lower). Here k is in the reciprocal axes of the conventional cell. Valleys with a barrier of under 15 meV between them count as one. Where two bands cross, the interpolation can make the crossing look like a valley.", "The sums count the calculated bands' states within 1.2 eV of the band edges, with BoltzTraP2's limit on the Fermi function's argument (fd._FD_XMAX) set to 60. For the second set, our script finds the mean squared velocity at each energy in bins of 0.005 meV, on up to eight randomly shifted k-meshes.", "BoltzTraP2 interpolated the bands from 842 k-points that symmetry leaves distinct, and misses further points near the edges by about 1 meV. The crystal's lattice planes lie up to 8.1 Å apart, so each k-point near a band edge was put on a line of 12 across the zone, at right angles to those planes. As a check, the sums were repeated with lines of half as many, and with a Fourier series that is smoother from one line to the next, each time with other random shifts. That changes the given tables of Seebeck coefficients and conductivities by 4% or less, with a coefficient's size taken as at least 86 μV/K and at most 500.", "At 900 K and light doping, the undoped crystal's own electrons and holes shrink the second set's values. Those values then hang on the gap.", "The undoped values hang on the gap, and the coefficient above all on the assumption that electrons and holes have the same relaxation time. At 900 K they hold only for a perfect crystal, since a real one's defects can outnumber so few carriers. At 300 and 600 K so few carriers cross the gap that they aren't given.", "The highest power factor is sought among the dopings of 10¹⁷ to 10²¹ per cm³ that give the coefficient the carriers' own sign, and leave the Fermi level within 0.5 eV of the gap. At 900 K it is still rising at one of those limits.", "The remaining notes are on the crystal's structure and ground state.", "Another structure of this formula, one built by analogy with a form of BaBiO₃, in space group R-3, lies 18 meV per atom below the crystal."]}, "run_times": {"this_property": ["r²SCAN+SOC single point with band energies, 4 runs (20 atoms, 36 k-points): from 30 s (bands at 48 k-points) to 53 s (bands at 134 k-points) on 16 vCPUs (AMD EPYC), summing to 2.9 min.", "r²SCAN+SOC single point with band energies, 3 runs (20 atoms, 36 k-points, bands at 160 k-points): 3.7 to 5.9 min each on 16 vCPUs (Intel Xeon), summing to 14 min.", "BoltzTraP2, band interpolation and Boltzmann transport, 3 runs (20 atoms, 7 bands): from 14 s to 20 s (both of those: 842 irreducible k-points) on 4 vCPUs (AMD EPYC), summing to 51 s.", "BoltzTraP2, band interpolation and search for valleys (20 atoms, 7 bands, 368 irreducible k-points): 2 s on 4 vCPUs (Intel Xeon).", "Together these used 4.5 vCPU-hours."]}}